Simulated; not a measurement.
{"formula": "NaBi(CO3)2", "space_group": "Pmc2_1", "property": "relaxed structure and formation energy", "method": {"name": "r²SCAN", "program": "dft", "known_error": "On oxides and halides in our tests, it missed measured formation enthalpies by 0.07 eV per atom and volumes by 1% on average. Its competing phases and elements may have used any of our builds. Put on one zero, their energies agreed within 0.13 meV per atom in nine of ten, but about one magnetic run in fifty ended in another state."}, "notes": ["A learned potential took the relaxation's first steps, and DFT finished it. No distortion of lower symmetry was looked for, except any that an order of spins or orbitals brings, so the crystal may be unstable against one.", "The values with spin–orbit coupling rest on a further run, with no atom moved. All the others leave it out. In our tests on four compounds of Pb, formation energies lay 0.12 eV per atom below measured enthalpies on average without the coupling, and 0.03 below with it.", "The hull is built from a list of measured and predicted phases of these elements, in the same method. Most of those were relaxed by a learned potential and then loosely by DFT, which in a few left the potential's cell as it was.", "Without spin–orbit coupling, which lowers free atoms of Tl, Pb, Bi and Po, the cohesive energy is too high.", "A label such as C1 counts that element's sites, in the structure's order.", "With spin–orbit coupling a gap in r²SCAN is usually too narrow, so it needn't be nearer the real one than the gap without."], "structure": {"cell": {"a": 5.161, "b": 6.532, "c": 7.002}, "sites": [["Na", "2a", 0, 0.0479, 0], ["Bi", "2b", 0.5, 0.3537, 0.3304], ["C", "2a", 0, 0.4827, 0.9716], ["C", "2b", 0.5, 0.0743, 0.7145], ["O", "2a", 0, 0.3365, 0.4006], ["O", "2b", 0.5, 0.2537, 0.6349], ["O", "4c", 0.2183, 0.3921, 0.0016], ["O", "4c", 0.288, 0.0165, 0.2545]], "relaxed_in": "r²SCAN", "before_relaxation": {"source": "a guess, made by putting other elements into another crystal's structure, and relaxing or resizing it with learned potentials", "space_group": "Pmc2_1", "cell": {"a": 5.132, "b": 6.488, "c": 7.061}, "sites": [["Na", "2a", 0, 0.0403, 0], ["Bi", "2b", 0.5, 0.3551, 0.3281], ["C", "2a", 0, 0.4771, 0.9766], ["C", "2b", 0.5, 0.074, 0.7139], ["O", "2a", 0, 0.3425, 0.4025], ["O", "2b", 0.5, 0.2532, 0.6333], ["O", "4c", 0.2194, 0.3865, 0.0073], ["O", "4c", 0.287, 0.0177, 0.2542]]}}, "values": {"formation_energy_eV_per_atom": -1.593, "energy_above_hull_meV_per_atom": 5, "cohesive_energy_eV_per_atom": 5.16, "band_gap_eV": 4.41, "gap_is_direct": true, "least_direct_gap_eV": 4.41, "density_g_per_cm3": 4.95, "volume_Å3_per_atom": 11.8, "magnetic_order": "none", "formation_energy_with_spin_orbit_eV_per_atom": -1.538, "band_gap_with_spin_orbit_eV": 3.45, "least_direct_gap_with_spin_orbit_eV": 3.6, "dimensions_of_bonding": 3, "is_polar": true, "nearest_neighbours_Å": {"C–O": 1.28, "Bi–O": 2.23, "Na–O": 2.31}, "neighbours": {"Na": "7 O at 2.31 to 2.61 Å", "Bi": "10 O (1 at 2.23 and 9 at 2.51 to 2.91 Å)", "C1 and C2": "3 O at 1.28 to 1.30 Å", "O1 and O3": "1 C at 1.28 to 1.29 Å, 1 Na at 2.51 to 2.61 Å and 2 Bi at 2.51 to 2.73 Å", "O2": "1 C at 1.30 Å and 2 Bi at 2.23 and 2.91 Å", "O4": "1 C at 1.28 Å, 2 Na at 2.31 and 2.33 Å and 1 Bi at 2.52 Å"}, "shortest_distances_of_other_pairs_Å": {"Na–C": 2.85, "Bi–C": 2.91, "Na–Na": 3.56, "Na–Bi": 3.87, "Bi–Bi": 3.99}, "lowest_mixture_of_other_formulas": [{"formula": "Na3Bi(CO3)3", "space_group": "Ama2", "share_of_atoms": 0.533, "formation_energy_eV_per_atom": -1.716, "structure_is_by_analogy": true}, {"formula": "Bi2(CO3)3", "space_group": "I2_13", "share_of_atoms": 0.467, "formation_energy_eV_per_atom": -1.429, "structure_is_by_analogy": true}], "energy_above_that_mixture_meV_per_atom": -11}, "notes_on_the_results": {"notes": ["Through its 7 O, Na shares edges with 2 Na, 4 Bi and 1 C, and corners with 2 Bi and 5 C. Through its 10 O, Bi shares faces with 2 Bi, edges with 4 Na and 3 C, and corners with 2 Na, 2 Bi and 4 C. Through its 3 O, C1 shares edges with 1 Na and 2 Bi, and corners with 1 Na and 2 Bi. Through its 3 O, C2 shares an edge with 1 Bi, and corners with 4 Na and 2 Bi.", "The formation energy is relative to bcc Na, rhombohedral Bi, graphite and O₂ molecules.", "The crystal lies 5 meV per atom above another structure of this formula, one from our own calculations in space group P2_1. That structure has a formation energy of −1.598 eV per atom and 12.2 Å³ per atom, and is listed with 20 atoms in its primitive cell. On its own mesh of k-points, that structure's gap is 4.6 eV in r²SCAN.", "The relaxed crystal is itself among the listed phases, one built by analogy with a form of NaCeC₂O₆.", "No moments survive from a start with parallel spins.", "The band gap is direct, at the zone-boundary point k = (0, 0.5, 0). Here k is in the reciprocal axes of the conventional cell.", "Without spin–orbit coupling, a wide gap in r²SCAN of an oxide of Bi is typically within about 10% of the measured edge of absorption."]}, "run_times": {"relaxation_and_ground_state": ["The learned potential PET-MAD, first guess at the structure, which DFT may not use (20 atoms): 10 s on 4 vCPUs (AMD EPYC).", "r²SCAN single point, 3 runs (20 atoms): from 16 s (24 k-points) to 48 s (160 k-points) on 4 vCPUs (Intel Xeon), summing to 1.7 min.", "r²SCAN relaxation (20 atoms, 48 k-points, 9 steps): 14 s on 16 vCPUs (Intel Xeon).", "r²SCAN single point with band energies (20 atoms, 48 k-points, bands at 72 k-points): 21 s on 16 vCPUs (Intel Xeon).", "r²SCAN single point with band energies, 2 runs (20 atoms, 48 k-points): 22 s (bands at 13 k-points) and 22 s (bands at 7 k-points) on 4 vCPUs (Intel Xeon).", "r²SCAN+SOC single point with band energies, 2 runs (20 atoms, 24 k-points): 17 s (bands at 10 k-points) and 18 s (with a search for the band edges over many further k-points) on 16 vCPUs (Intel Xeon).", "Together these used 29 vCPU-minutes."]}}